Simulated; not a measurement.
{"formula": "LiHgPO4", "space_group": "P-42_1m", "property": "piezoelectric response", "method": {"name": "r²SCAN, from the Berry phases and stresses of strained cells, the Born charges and the vibrations at Γ, at 0 K", "program": "dft", "known_error": "In our tests of r²SCAN on three crystals like wurtzite, d₃₃ was 2 to 20% from the measured one, and a soft crystal's coefficients, or those whose electrons' and atoms' parts largely cancel, can be much further off."}, "notes": ["The coefficients are the independent ones of one domain, in Voigt's notation, with x along a and y in the plane of a and b. e is for a held strain, and d for a free crystal. Both change sign in the inverted crystal.", "The values leave out spin–orbit coupling.", "The remaining notes are on the crystal's structure and ground state.", "The gap in r²SCAN is typically 20 to 30% too narrow, by our tests."], "values": {"largest_longitudinal_e_C_per_m2": 0.19, "largest_longitudinal_d_pC_per_N": 2.9, "largest_shear_d_pC_per_N": 6.6, "size_of_hydrostatic_d_pC_per_N": 0.0, "largest_longitudinal_g_mV_m_per_N": 40.1, "largest_thickness_coupling_k2_percent": 0.3, "largest_shear_thickness_coupling_k2_percent": 1.5, "largest_clamped_film_e31f_C_per_m2": 0.19, "largest_harvesting_figure_GPa": 0.51, "e_C_per_m2": {"e14": -0.18, "e36": -0.14}, "d_pC_per_N": {"d14": -6.6, "d36": -2.2}, "elastic_constants_GPa": {"C11": 146, "C12": 111, "C13": 64.2, "C33": 83.4, "C44": 27.0, "C66": 63.7}}, "structure": {"cell": {"a": 4.606, "c": 8.086}, "sites": [["Li", "2a", 0, 0, 0], ["Hg", "2c", 0, 0.5, 0.3363], ["P", "2c", 0, 0.5, 0.7621], ["O", "4e", 0.1836, 0.6836, 0.6396], ["O", "4e", 0.3072, 0.8072, 0.1287]], "relaxed_in": "r²SCAN", "starting_structure": "a measured one from the Crystallography Open Database"}, "ground_state": {"method": "r²SCAN", "program": "dft", "energy_above_hull_meV_per_atom": 0, "magnetic_order": "none"}, "notes_on_the_results": {"notes": ["The longitudinal e is largest in size along (x, y, z) = (0.58, 0.58, 0.58), at −0.19 C/m². Of that, +0.45 comes from the electrons with the atoms held, and −0.64 from the atoms' shifts.", "A plate's most nearly longitudinal thickness vibration has a coupling k² of up to 0.3%, with the plate's normal along (x, y, z) = (0.50, 0.50, 0.71). Along it, the static permittivity with the cell held is 8.0, and the stiffness against stretching is 128 GPa. A shear thickness vibration's k² is up to 1.5%, with the normal along the lattice's [110]. Its motion is along (x, y, z) = (0.00, 0.00, 1.00), with an e of 0.18 C/m² in size and a stiffness at zero field of 27.0 GPa. The static permittivity along that normal is 8.6.", "In a film that its substrate holds in the plane, the transverse coefficient e₃₁,f, which is the charge on its faces for a stretch in the plane, is up to 0.19 C/m² in size, with the film's normal along (x, y, z) = (0.53, 0.60, 0.60). With that normal, e₃₁,f is +0.19 C/m² for a stretch along (x, y, z) = (−0.65, −0.18, 0.74), against +0.18 for one across that. Of the +0.19, −0.47 comes from the electrons with the atoms held, and +0.66 from the atoms' shifts, to which the vibration at 959 cm⁻¹ (63% O and 37% P, by kinetic energy) gives +0.41. The harvesting figure e₃₁,f²/ε is up to 0.51 GPa, with the normal along (x, y, z) = (0.53, 0.59, 0.61), where the film's relative permittivity is 8.2.", "In size, the largest longitudinal d is 2.9 pC/N, along (x, y, z) = (0.58, 0.58, 0.58). The largest voltage coefficient g of a plate with electrodes on its faces, which is d over the free crystal's permittivity, both along its normal, is 40.1 mV m/N, along (x, y, z) = (0.57, 0.57, 0.59). The largest shear coefficient of any cut is 6.6 pC/N in size, with the field along a, and the shear in the plane normal to the field. The crystal isn't polar, so an equal pressure on all sides gives no polarisation."]}, "run_times": {"this_property": ["r²SCAN DFPT Γ-point phonons, permittivity and Born charges with their ground state (14 atoms, 75 k-points, further k-points of its own for the field's response): 31 s on 16 vCPUs (AMD EPYC).", "r²SCAN single point with Berry-phase polarisation, 5 runs (14 atoms, 108 k-points): 13 to 19 s each on 4 vCPUs (AMD EPYC), summing to 79 s.", "Together these used 14 vCPU-minutes."]}}